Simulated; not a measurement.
{"formula": "CoPdF6", "space_group": "R-3", "property": "electric field gradients and quadrupole couplings", "method": {"name": "r²SCAN+U (U = 2.3 eV on Co)", "program": "dft", "known_error": "In our tests on 74 crystals, none a known magnet or with a U, 83 quadrupole couplings lay typically 10% from the measured ones, but small ones can be far off, and in four salts with nearly degenerate d orbitals Fe's Mössbauer splittings were mostly 1.6 to 3 times too large."}, "notes": ["The gradients are for atoms at rest. Vzz is the tensor's principal value of largest size. A coupling is the size of eQVzz/h, for the isotope's tabulated quadrupole moment Q (Stone, IAEA, INDC(NDS)-0833, 2021).", "The gradients are those of the magnetic state, whose order, uneven filling of the orbitals or slight distortion can give a site a gradient or an asymmetry that the structure's symmetry forbids. Where it makes a site's atoms differ, the largest is given. An NQR line leaves out the hyperfine field of that order, which would split it.", "The remaining notes are on the crystal's structure and ground state.", "In our tests on five chlorides and bromides, the gap in r²SCAN with a U was up to 1.5 eV too narrow. We have tested no fluoride, whose gap may be several eV too narrow.", "r²SCAN+U can choose the wrong magnetic order, or give one to a crystal that really has none."], "caution": "The crystal's structure or ground state is in some doubt; see the notes after the results.", "values": {"sites": {"Co": {"Vzz_1e21_V_per_m2": 8.79, "asymmetry": 0.0, "Vzz_axis": "along c", "isotope": "59Co", "quadrupole_coupling_size_MHz": 89.2, "highest_NQR_line_MHz": 19.1}, "Pd": {"Vzz_1e21_V_per_m2": null}, "F": {"Vzz_1e21_V_per_m2": 22.0, "asymmetry": 0.22}}}, "structure": {"cell": {"a": 4.966, "c": 13.575}, "sites": [["Co", "3a", 0, 0, 0], ["Pd", "3b", 0, 0, 0.5], ["F", "18f", 0.0077, 0.3573, 0.2486]], "relaxed_in": "r²SCAN+U (U = 2.3 eV on Co)", "starting_structure": "a calculated one from the Alexandria database"}, "ground_state": {"method": "r²SCAN+U", "program": "dft", "energy_above_hull_meV_per_atom": 0, "magnetic_order": "ferromagnetic"}, "notes_on_the_results": {"notes": ["In 10²¹ V/m², Vzz comes out as +0.37 (asymmetry 0.00) at Pd. That isn't given as a value, since it's what is left of large parts that cancel, on which our codes have disagreed.", "By Löwdin's projections, Co's d orbitals hold 7.09 electrons, and dxy + dx²−y² − (dxz + dyz)/2 − dz² is +0.35, with z along the axis of Vzz. These counts move charge from anions to cations, so they compare only between sites with like neighbours, and to about 0.03 electron. A positive imbalance makes Vzz more positive, but uneven p orbitals, which aren't counted, often outweigh it.", "The remaining notes are on the crystal's structure and ground state.", "The electrons with a U may settle in several states, and this is the lowest that a search found in this cell."]}, "run_times": {"this_property": ["r²SCAN+U single point with electric field gradients (8 atoms, 8×8×8 k-mesh, spin-polarised): 34 s on 4 vCPUs (AMD EPYC).", "r²SCAN+U single point (8 atoms, 8×8×8 k-mesh, spin-polarised): 35 s on 4 vCPUs (AMD EPYC).", "Together these used 4.6 vCPU-minutes."]}}